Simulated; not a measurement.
{"formula": "Ni4Pd", "space_group": "Immm", "property": "magnetocrystalline anisotropy and orbital moments", "method": {"name": "r²SCAN with spin–orbit coupling, in the projected form, by second variation, summed by tetrahedra", "program": "dft", "known_error": "On 20 ferromagnetic metals in our tests, given their measured structures and orders, it had the measured easy direction for 16 and the anisotropy constant within a factor of two for 10, but another order can reverse its sign. r²SCAN has no unique form for spins that can tilt. On 60 random magnets with small cells, in the DFT code but with smearing, older PAW data and coarser k-meshes, the spin–orbit part in its multicollinear form, which we trust less, differed from the projected form's by a median of 21%, and had the other sign for 6. In the projected form, second variation came within 10% of self-consistent runs for 56 of the 58 of those that had both."}, "notes": ["The anisotropy is for 0 K, and includes the dipolar energy. We haven't tested the orbital moments against measurements.", "An element's sites are numbered as they come in the structure.", "The remaining notes are on the crystal's structure and ground state.", "r²SCAN can give a metal moments that are too large, or that the real one lacks, and can choose the wrong order."], "caution": "Some of these results are doubtful; see the notes after them.", "values": {"anisotropy_constant_MJ_per_m3": 0.053, "anisotropy_energy_meV_per_magnetic_atom": 0.0047, "easy_axis": "b", "hard_axis": "a", "direction_is_clear_of_the_k_point_error": false, "spin_magnetisation_T": 0.67, "orbital_moments_μB": {"spins along b": {"Ni1": 0.057, "Ni2": 0.062, "Pd": 0.026}, "spins along c": {"Ni1": 0.055, "Ni2": 0.058, "Pd": 0.026}}}, "structure": {"cell": {"a": 2.568, "b": 3.489, "c": 12.851}, "sites": [["Ni", "4i", 0, 0, 0.2026], ["Ni", "4i", 0, 0, 0.3904], ["Pd", "2a", 0, 0, 0]], "relaxed_in": "r²SCAN", "starting_structure": "a calculated one from the Alexandria database"}, "ground_state": {"method": "r²SCAN", "program": "dft", "energy_above_hull_meV_per_atom": 42, "magnetic_order": "ferromagnetic"}, "notes_on_the_results": {"notes": ["Spin–orbit coupling is added to the collinear state by second variation. In r²SCAN the spin moments within atomic spheres are Ni1 0.85, Ni2 0.84, Pd 0.26 μB.", "The easiest direction comes out as b. Spins along c cost 0.0047 meV per magnetic atom more, and along a, the hardest, 0.0089. The barrier between the first two is K = 0.053 MJ/m³, to within about 0.067 from the k-points and how they are summed. K is too near its error, so which direction is easier isn't settled.", "In meV per magnetic atom, the energy along c less that along b is made of +0.0051 from spin–orbit coupling in second variation with smearing, −0.0014 from removing the smearing and +0.0010 from the dipolar fields between the atoms (without a sample's shape). Half the change in each element's spin–orbit energy is Ni +0.0435, Pd −0.0396. That splits what two elements cause together equally between them, and would add up to the first part if second order were exact.", "Orbital moments are means over a site's atoms, projected on orthogonalised (Löwdin) atomic orbitals, in second variation, and positive where parallel to the atom's spin.", "The anisotropy field 2|K|/M would be 0.197 T and the hardness 0.38, but no field, magnetic hardness or energy product is given as a value, since K's sign isn't settled.", "The elements' parts nearly cancel, so second variation may be far off a self-consistent result.", "The dipolar part is summed over the spin density of the run without spin–orbit coupling. It leaves out each atom's field on itself, taking an atom to be all the points that lie nearest to it.", "In its projected form, r²SCAN sees the spin density only along the direction that is being tested, so a tilt of the spins away from that direction has no exchange field.", "The finest k-mesh has 18,225 points. The directions' energies are summed on it by tetrahedra, which have no smearing but converge more slowly with the k-mesh. The density, the spin and orbital moments and the elements' shares have a Gaussian smearing of 0.1 eV. The PAW data and the cutoff, of 528 eV, are the defaults of the DFT code."]}, "run_times": {"this_property": ["r²SCAN single point (5 atoms, 675 k-points, spin-polarised): 39 s on 4 vCPUs (Intel Xeon).", "NumPy and SciPy, dipolar sum over the spin density: 3 s on 4 vCPUs (Intel Xeon).", "r²SCAN single point with force-theorem magnetic anisotropy, continued from the converged state, 2 runs (5 atoms, 675 k-points, spin-polarised): 4.4 min (5,400-point k-mesh for the non-self-consistent bands) and 9.6 min (18,225-point k-mesh for the non-self-consistent bands) on 4 vCPUs (Intel Xeon).", "Together these used 59 vCPU-minutes."]}}